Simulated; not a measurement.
{"formula": "Cs3PbMn2Cl9", "space_group": "P-3m1", "property": "magnetic ordering temperature, exchange couplings and magnons", "method": {"name": "r²SCAN+U+rVV10 (U = 1.7 eV on Mn) fit to collinear orders' energies, with a classical Monte Carlo", "program": "The DFT code and UppASD 6.0.2", "known_error": "On oxides and fluorides with a U it was mostly too low, and came within a quarter of the measured ordering temperature for 7 of 9 in our first test but only 1 of 11 in a second, where it gave 0.1 to 2 times the measured one, and it was far too high for a ferromagnetic iodide."}, "notes": ["The couplings are from the energies of collinear orders, with the relaxed crystal held. 12 runs were made, in cells of up to 30 atoms. The k-meshes have 9 to 18 points.", "The Curie–Weiss temperature is much rougher than an ordering temperature, and can have the wrong sign where couplings compete.", "With the same couplings, quantum spins S would have mean-field and Curie–Weiss temperatures (S + 1)/S times as large as these classical ones.", "With a U the couplings and magnons may still be too strong. Classical spins order too low, which can hide that in the temperature.", "The values leave out spin–orbit coupling.", "The remaining notes are on the crystal's structure and ground state.", "In our tests on five chlorides and bromides, the gap in r²SCAN with a U was up to 1.5 eV too narrow.", "With spin–orbit coupling a gap in r²SCAN+U+rVV10 is usually too narrow, so it needn't be nearer the real one than the gap without.", "r²SCAN+U+rVV10 can choose the wrong magnetic order, or give one to a crystal that really has none."], "caution": "Some of these results are doubtful; see the notes after them.", "values": {"neel_temperature_K": null}, "structure": {"cell": {"a": 7.417, "c": 9.146}, "sites": [["Cs", "1a", 0, 0, 0], ["Cs", "2d", "1/3", "2/3", 0.3308], ["Pb", "1b", 0, 0, 0.5], ["Mn", "2d", "1/3", "2/3", 0.8475], ["Cl", "3e", 0.5, 0, 0], ["Cl", "6i", 0.1762, 0.8238, 0.6832]], "relaxed_in": "r²SCAN+U+rVV10 (U = 1.7 eV on Mn)", "starting_structure": "a calculated one from the Alexandria database"}, "ground_state": {"method": "r²SCAN+U+rVV10", "program": "dft", "energy_above_hull_meV_per_atom": 10, "magnetic_order": "antiferromagnetic"}, "notes_on_the_results": {"notes": ["The fit is too poor for any of the figures below to be given as a value. Such a misfit comes from couplings of more than two spins, from orbitals that are filled differently in different orders, or from longer couplings than could be fitted.", "They are fitted to E = −Σ J e·e over pairs of unit vectors, so a positive J favours parallel spins. There are 5 couplings, out to 9.1 Å, which take in those of longer bonds. Of the couplings, 4 are too small to tell from none, and taken as none. The fit misses the energies by 1.1 meV per spin, where those energies span 15 meV per spin. The spins are Mn 5.0 μB, by the orders' net moments.", "The chief couplings in meV, each with the first atom's number of such neighbours and how their spins lie: Mn–Mn −4.68 (3 at 5.11 Å, opposed).", "All of one atom's couplings add up to: Mn +14.0 meV. In such a sum each counts as positive where it favours this order. In the model, parallel spins lie 14 meV per spin above this order, with the structure held.", "In the model this order is stable against every small turn, so no spiral, canting or other order lies lower.", "In a classical Monte Carlo (UppASD) it orders at 19 K, against 54 K in mean field. In one direction its order has next to no stiffness, since its layers or chains are hardly coupled or since couplings cancel, and a lone layer or chain of such spins never quite orders. So the Monte Carlo's figure is only an estimate: the temperature at which the order spreads across the finite sample that was simulated, or across one of its layers. Whether and where the real crystal orders would depend on its anisotropy and on quantum fluctuations, which are left out. The Curie–Weiss temperature is −54 K for these classical spins.", "Magnons, by UppASD's linear spin-wave theory without anisotropy: their band is 5.6 meV wide, and long waves travel at 2.6 km/s in the fastest direction. The long waves' speed in the slowest direction couldn't be settled.", "The remaining notes are on the crystal's structure and ground state.", "In rougher runs, whose k-points may differ, another magnetic order lies only 1.5 meV per Mn above the one that is given, and has a gap in r²SCAN+U+rVV10 that is about 0.3 eV narrower."]}, "run_times": {"this_property": ["r²SCAN+U+rVV10 single point, 5 runs (spin-polarised): from 20 s (30 atoms, 9 k-points) to 38 s (15 atoms, 18 k-points) on 4 vCPUs (Intel Xeon), summing to 2.1 min.", "r²SCAN+U+rVV10 single point, 7 runs (30 atoms, 12 k-points, spin-polarised): 15 to 25 s each on 16 vCPUs (Intel Xeon), summing to 2.1 min.", "UppASD, classical Heisenberg Monte Carlo temperature scan with the model's ground state and spin waves (2 spins and 3 couplings per cell, supercells of some thousands of spins): 34 s on 16 vCPUs (AMD EPYC).", "Together these used 52 vCPU-minutes."]}}